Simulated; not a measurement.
{"formula": "SrHfS3", "space_group": "P2_1/m", "property": "spin–orbit splittings at the band edges", "method": {"name": "r²SCAN with spin–orbit coupling", "program": "dft", "known_error": "In our tests on 11 semiconductors with no atom heavier than tellurium, r²SCAN's split-off energies were typically 5% under the measured ones (in Carrier and Wei, arXiv:cond-mat/0403409), while its gaps are usually too narrow, and its spin splittings have had only one test against measurement (Sakano et al., arXiv:1205.3005)."}, "notes": ["The bands, and so the gap, were made self-consistent with spin–orbit coupling, with no atom moved.", "The crystal has an inversion, which with time reversal keeps every level twofold, so no band's spins are split.", "Coordinates of k are in the reciprocal axes of the conventional cell.", "The remaining notes are on the crystal's structure and ground state.", "The gap in r²SCAN is typically 20 to 30% too narrow, by our tests."], "caution": "The crystal's structure or ground state is in some doubt; see the notes after the results.", "values": {"r²SCAN_gap_without_the_coupling_eV": 1.32, "r²SCAN_gap_with_the_coupling_eV": 1.32, "valence_top_at": "zone-boundary point k = (0.5, 0, −0.5)", "conduction_bottom_at": "Γ", "valence_spin_splitting_meV": 0, "valence_spin_splitting_coefficient_α_eV_Å": 0, "conduction_spin_splitting_meV": 0, "conduction_spin_splitting_coefficient_α_eV_Å": 0}, "structure": {"cell": {"a": 7.325, "b": 3.79, "c": 9.192, "beta": 106.34}, "sites": [["Sr", "2e", 0.2487, 0.25, 0.1826], ["Hf", "2e", 0.8119, 0.25, 0.3252], ["S", "2e", 0.4168, 0.25, 0.6724], ["S", "2e", 0.8063, 0.25, 0.065], ["S", "2e", 0.9257, 0.25, 0.6259]], "relaxed_in": "r²SCAN", "starting_structure": "a calculated one from the Alexandria database"}, "ground_state": {"method": "r²SCAN", "program": "dft", "energy_above_hull_meV_per_atom": 68, "magnetic_order": "none"}, "notes_on_the_results": {"notes": ["Without the coupling, neither edge is a threefold level that lies clear of the other bands, so no split-off energy is given.", "The remaining notes are on the crystal's structure and ground state.", "The crystal lies 68 meV per atom above another structure of this formula, one from OQMD in space group Pnma."]}, "run_times": {"this_property": ["r²SCAN+SOC single point with band energies (10 atoms, 36 k-points, with a search for the band edges over many further k-points): 10 s on 16 vCPUs (Intel Xeon)."]}}